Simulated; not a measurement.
{"formula": "La3YTi4O14", "space_group": "R-3m", "property": "elastic stiffness", "method": {"name": "r²SCAN, from the stresses under strains of about 1% with the atoms relaxed, at 0 K", "program": "dft", "known_error": "In our tests of r²SCAN on semiconductors and insulators without moments, the bulk modulus was typically 6% from the measured one (167 crystals), and the shear modulus 4%, mostly too high (57)."}, "notes": ["The constants are the independent ones, in Voigt's notation, with x along a and y in the plane of a and b.", "The first three moduli are a polycrystal's, as Hill's means of Reuss's and Voigt's bounds, and they give the sound speeds and the Debye temperature. The hydrostatic bulk modulus is a single crystal's, in the limit of zero pressure. The minimum conductivity is Cahill's estimate of what vibrations alone would carry in the same solid fully disordered, at high temperature, and isn't the crystal's.", "An elastically stable crystal can still have unstable vibrations.", "The remaining notes are on the crystal's structure and ground state.", "In a wide-gap oxide of Ti, V, Nb, Ta, Mo or W, the gap in r²SCAN is typically 0 to 15% below the measured edge of absorption, by our tests."], "structure": {"cell": {"a": 7.314, "c": 17.926}, "sites": [["La", "9d", 0.5, 0, 0.5], ["Y", "3a", 0, 0, 0], ["Ti", "3b", 0, 0, 0.5], ["Ti", "9e", 0.5, 0, 0], ["O", "6c", 0, 0, 0.1188], ["O", "18h", 0.1321, 0.8679, 0.441], ["O", "18h", 0.134, 0.866, 0.6902]], "relaxed_in": "r²SCAN", "starting_structure": "a calculated one from the Materials Project"}, "values": {"bulk_modulus_GPa": 192, "shear_modulus_GPa": 97.8, "young_modulus_GPa": 251, "poisson_ratio": 0.28, "elastically_stable": true, "elastic_constants_GPa": {"C11": 313, "C12": 130, "C13": 125, "C33": 344, "C44": 101, "C14": 4.7}, "density_g_per_cm3": 5.53, "hydrostatic_bulk_modulus_GPa": 192, "bulk_modulus_bounds_GPa": [192, 192], "shear_modulus_bounds_GPa": [97.5, 98.1], "universal_anisotropy_index": 0.03, "bulk_over_shear_modulus": 1.97, "young_moduli_along_x_y_z_GPa": [241, 241, 273], "linear_compressibilities_along_x_y_z_per_TPa": [1.8, 1.8, 1.59], "longitudinal_sound_speed_km_per_s": 7.64, "transverse_sound_speed_km_per_s": 4.21, "mean_sound_speed_km_per_s": 4.69, "debye_temperature_K": 600, "minimum_lattice_thermal_conductivity_W_per_m_K": 1.7}, "ground_state": {"method": "r²SCAN", "program": "dft", "energy_above_hull_meV_per_atom": 50, "magnetic_order": "none"}, "run_times": {"this_property": ["r²SCAN relaxation in a fixed cell for the elastic constants, 4 runs (22 atoms, 4×4×4 k-mesh, 3 steps): 13 to 16 s each on 16 vCPUs (AMD EPYC), summing to 56 s."]}}